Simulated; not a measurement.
{"formula": "Rh3VS4", "space_group": "P-43m", "property": "magnetic ground state among collinear orders", "method": {"name": "r²SCAN", "program": "dft", "known_error": "On metals of V to Ni other than oxides and halides in our tests, it told rightly whether a magnet has a net moment or is an antiferromagnet in 82 of 96, made strong magnets' net moments 14% too large on average, and gave moments to 13 of 22 that have no magnetic order. Its competing phases and elements may have used any of our builds. Put on one zero, their energies agreed within 0.13 meV per atom in nine of ten, but about one magnetic run in fifty ended in another state."}, "values": {"magnetic_order": "none", "kind_of_order_is_decided_in_this_method": true, "net_moment_μB_per_formula_unit": 0.0}, "structure": {"cell": {"a": 5.461}, "sites": [["Rh", "3c", 0, 0.5, 0.5], ["V", "1b", 0.5, 0.5, 0.5], ["S", "4e", 0.2661, 0.2661, 0.2661]], "relaxed_in": "r²SCAN", "starting_structure": "a calculated one from the Alexandria database"}, "ground_state": {"method": "r²SCAN", "program": "dft", "energy_above_hull_meV_per_atom": 148}, "notes_on_the_results": {"notes": ["No lower state came from starting with parallel spins."]}}